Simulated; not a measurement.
{"formula": "V2NiAu", "space_group": "P4/mmm", "property": "magnetocrystalline anisotropy and orbital moments", "method": {"name": "r²SCAN with spin–orbit coupling, in the projected form, by second variation, summed by tetrahedra", "program": "dft", "known_error": "On 20 ferromagnetic metals in our tests, given their measured structures and orders, it had the measured easy direction for 16 and the anisotropy constant within a factor of two for 10, but another order can reverse its sign. r²SCAN has no unique form for spins that can tilt. On 60 random magnets with small cells, in the DFT code but with smearing, older PAW data and coarser k-meshes, the spin–orbit part in its multicollinear form, which we trust less, differed from the projected form's by a median of 21%, and had the other sign for 6. In the projected form, second variation came within 10% of self-consistent runs for 56 of the 58 of those that had both."}, "notes": ["In the calculated order, spins are opposed in all of the V–V pairs at 2.61 Å and in none at 3.69 Å. The real crystal's pattern can be another.", "With so heavy an element, second variation can be a third off a self-consistent result.", "The anisotropy is for 0 K, and includes the dipolar energy. We haven't tested the orbital moments against measurements.", "The remaining notes are on the crystal's structure and ground state.", "r²SCAN can give a metal moments that are too large, or that the real one lacks, and can choose the wrong order."], "values": {"anisotropy_constant_MJ_per_m3": -1.39, "anisotropy_energy_meV_per_magnetic_atom": -0.24, "easy_plane_at_right_angles_to": "c", "direction_is_clear_of_the_k_point_error": true, "orbital_moments_μB": {"spins along c": {"V": -0.019}, "spins along a": {"V": -0.007}}}, "structure": {"cell": {"a": 3.686, "c": 4.016}, "sites": [["V", "2e", 0, 0.5, 0.5], ["Ni", "1a", 0, 0, 0], ["Au", "1c", 0.5, 0.5, 0]], "relaxed_in": "r²SCAN", "starting_structure": "a calculated one from the Alexandria database"}, "ground_state": {"method": "r²SCAN", "program": "dft", "energy_above_hull_meV_per_atom": 75, "magnetic_order": "antiferromagnetic"}, "notes_on_the_results": {"notes": ["Spin–orbit coupling is added to the collinear state by second variation. In r²SCAN the spin moments within atomic spheres are V ±1.36 μB.", "The spins lie in the plane at right angles to c. Along c they cost 0.237 meV per magnetic atom more, so K = −1.39 MJ/m³, to within about 0.10 from the k-points and how they are summed. The order has less symmetry than the crystal, and these directions are for one of its domains.", "In meV per magnetic atom, the energy along a less that along c is made of −0.243 from spin–orbit coupling in second variation with smearing, −0.008 from removing the smearing and +0.015 from the dipolar fields between the atoms (without a sample's shape). Half the change in each element's spin–orbit energy is V +0.059, Ni −0.075, Au −0.221. That splits what two elements cause together equally between them, and would add up to the first part if second order were exact.", "Orbital moments are means over a site's atoms, projected on orthogonalised (Löwdin) atomic orbitals, in second variation, and positive where parallel to the atom's spin.", "The dipolar part is summed over the spin density of the run without spin–orbit coupling. It leaves out each atom's field on itself, taking an atom to be all the points that lie nearest to it. With touching spheres as the atoms, it would be +0.016 meV per magnetic atom, in place of +0.015.", "In its projected form, r²SCAN sees the spin density only along the direction that is being tested, so a tilt of the spins away from that direction has no exchange field.", "The finest k-mesh has 18,522 points. The directions' energies are summed on it by tetrahedra, which have no smearing but converge more slowly with the k-mesh. The density, the spin and orbital moments and the elements' shares have a Gaussian smearing of 0.1 eV. The PAW data and the cutoff, of 528 eV, are the defaults of the DFT code."]}, "run_times": {"this_property": ["r²SCAN single point (4 atoms, 686 k-points, spin-polarised): 14 s on 4 vCPUs (Intel Xeon).", "NumPy and SciPy, dipolar sum over the spin density: 1 s on 4 vCPUs (Intel Xeon).", "r²SCAN single point with force-theorem magnetic anisotropy, continued from the converged state, 2 runs (4 atoms, 686 k-points, spin-polarised): 1.8 min (5,488-point k-mesh for the non-self-consistent bands) and 4.2 min (18,522-point k-mesh for the non-self-consistent bands) on 4 vCPUs (Intel Xeon).", "Together these used 25 vCPU-minutes."]}}